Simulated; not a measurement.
{"property": "core-level binding energies and their shifts (XPS)", "surface": "bare Mo(110)", "species": "What this step leaves on the surface.", "step": "Further dissociation, on bare Mo(110): first WCl₅ dissociates at its bond to Cl; and in this step the fragment gives Cl to the face", "equation": "WCl₄* → WCl₃* + Cl*", "notation": "A star marks what is bound to the surface.", "molecules": ["WCl₅, tungsten pentachloride"], "structure_from": "r²SCAN+rVV10 in our DFT code relaxed it, after a search with a learned potential. Nothing here shows that the step occurs, and the product may have lower forms.", "series": ["Core levels after a step on several surfaces: first WCl₅ dissociates at its bond to Cl; and in this step the fragment gives Cl to the face, changing the surface", "Core levels after a step on bare Mo(110): first MCl₅ dissociates at its bond to Cl; and in this step the fragment gives Cl to the face, changing the central atom M", "Core levels after a step on bare Mo(110): WCl₅ loses one Cl after another, the first as it arrives from the gas, changing the number of ligands already lost"], "slab": "The slab was cut from the bulk crystal, with 4 atomic layers. The lowest 2 are held at the bulk's places. Here its cell has 64 Mo, W and 5 Cl in all, on 1.12 nm², which makes 0.89 of the added species per nm².", "definition": "A binding energy is the energy that takes one electron out of that atom's core shell, with the other electrons relaxed and the nuclei held, as in the main line of an X-ray photoelectron spectrum (XPS). It counts from the Fermi level. For a shift from a gas, the clean face's work function is added. A shift is this line less the other, so that a positive one is a higher binding energy. Its initial-state part is the change in the depth of the shell's Kohn–Sham level without a hole, and its final-state part is the rest, which is negative where the hole is better screened. Satellites, multiplets and vibrations are left out.", "method": "Plane-wave PAW DFT in VASP 6.6.1, in r²SCAN, RPBE and PBEsol, all on that one structure, with a cutoff of 450 eV, real-space projectors, Gaussian smearing of 0.15 eV, a Γ-centred 3×3 mesh, and the Coulomb kernel cut off across the vacuum. The PAW files are Mo_sv, W_sv_GW and Cl_GW. Each energy is the difference of two self-consistent total energies, with and without the hole (ΔSCF). The hole is spherical and has no spin, and the rest of the core is frozen. The runs have no spin. The electron goes to the Fermi level. Our own classical correction, for a charge and its mirror image with the calculated dipole, takes out the repulsion of the hole's periodic images. Charges are Bader's, from critic2, and count the hole's own. They're only a rough guide to a shift, since a hole makes its atom's basin swell, and the border between two atoms of one element moves easily. So a species' gain of Bader electrons overstates what the hole draws from the slab, most of all where its atom is bonded to the surface. A bond here is a distance within about 0.4 Å of the sum of two covalent radii.", "scale": "The calculation gives only differences, so each functional is made to match one measured line of each element, which no shift depends on: W 4f7/2 at 31.4 eV from the Fermi level in tungsten (as given by the X-Ray Data Booklet); Cl 2p3/2 at 207.39 eV in HCl gas (as given by Beach, 1985); Mo 3d5/2 at 227.9 eV from the Fermi level in molybdenum (as given by the X-Ray Data Booklet).", "known_errors": "Our lab check was on faces of metals, clean and with atoms or small molecules. r²SCAN missed 19 measured shifts of the substrate's own top atoms by 0.07 eV on average, or 20% of their mean size (RPBE by 0.06 eV and PBEsol by 0.06 eV), and by 0.1 at most, and had the right sign in 15 of the 15 of 0.2 eV or more. It missed 34 binding energies by 0.20 eV on average, or 0.05% (RPBE by 0.26 eV and PBEsol by 0.27 eV), and by 0.7 at most. In a change of those from one species or surface to another it missed by 0.29 eV, or 23% of the changes' mean size. That met our own marks. It had no case like this one, with such a species on this sort of substrate, so these values' errors may be larger. A transition metal's own line in a compound is less sure: r²SCAN missed 6 measured shifts of Ti, Cr, Fe and Co between gases by 0.45 eV on average, or 18% (HSE06 by 0.30 eV). The scale of W is set in a metallic crystal, and carries over to other materials less well. On such scales r²SCAN's binding energies of gases were off from measurements by -0.1 to +0.1 eV for Sn, -1.2 to -0.3 eV for Ti, -1.1 to -0.3 eV for Cr, +0.3 to +0.4 eV for Fe and +0.2 to +0.9 eV for Co (at most 0.3%), and no other element was tested. A distance between such a line and another element's has that error too, and shifts between like compounds should be surer. On the molecules by which we chose the PAW files, r²SCAN's shifts differed on average from those of all-electron PySCF, whose whole core relaxes, by 0.07 eV for W (1%; 4 molecules; 0.03 eV in the final-state part alone), 0.09 eV for Cl (3%; 7 molecules; 0.03 eV in the final-state part alone) and 0.17 eV for Mo (3%; 4 molecules; 0.04 eV in the final-state part alone). In tests on Al, Cu or Ru, a line moved by 0.02 eV on average and 0.07 at most with the holes twice as far apart, at the same coverage (6 holes, in PBEsol); by 0.01 eV on average and 0.02 at most with a finer k-mesh (6 holes, in PBEsol); by 0.04 eV on average and 0.14 at most with a cutoff of 600 eV and exact projectors (6 holes, in r²SCAN). At the top of a tall species the holes' distance moved one by 0.11 eV. No thicker slab of a metal was tested. No shift of a surface species from a free molecule was checked against measurements, and such a one also has the error of the face's vacuum level. The lines are for this coverage, and include the field of the species in the other cells. In three PBEsol tests outside metals, a quarter of the coverage moved a line by 0.14 to 0.37 eV, or 14 to 27% of the species' change to the vacuum level. A line also depends on its structure: bonds 0.02 Å shorter moved one molecule's Hf 4f by 0.22 eV.", "doubts_on_the_structure": ["Each line's atom is described by its bonds in the structure that was used."], "substrate": {"about": "Its own lines are of a hole in a supercell of 64 atoms of the bulk crystal, at the slab's calculated lattice. The scales' crystals have lattices of their own, so even a pure metal's line can differ a little from the one that sets its scale.", "binding_energy_eV": {"Mo 3d5/2": {"r²SCAN": 227.9, "RPBE": 227.9, "PBEsol": 227.9}}, "clean_face's_work_function_eV": {"r²SCAN": 4.63, "RPBE": 4.45, "PBEsol": 4.74}, "work_function_with_the_species_in_r²SCAN_eV": 4.22}, "lines": [{"line": "W 4f7/2", "atom": "W1", "which_is": "W in Cl3W, bonded to 3 Cl, and to 3 Mo of the surface", "atoms_like_it_with_itself": 1, "bond_lengths_ang": {"Cl": [2.44, 2.51, 2.68], "surface Mo": [2.44, 2.5, 2.64]}, "height_over_the_clean_face's_outermost_heavy_atom_ang": 1.9, "binding_energy_eV": {"r²SCAN": 31.19, "RPBE": 31.22, "PBEsol": 31.24}, "shifts": [{"from": "free WF6's W bonded to 6 F", "eV": {"r²SCAN": -10.04, "RPBE": -9.51, "PBEsol": -9.2}, "initial-state_part_in_r²SCAN_eV": -5.65, "final-state_part_in_r²SCAN_eV": -4.39}], "in_r²SCAN": {"bader_charge_without_and_with_the_hole_e": [0.56, 0.19], "species'_gain_of_bader_electrons_with_the_hole": 1.27, "correction_for_the_hole's_images_already_included_eV": 0.0}}, {"line": "Cl 2p3/2", "atom": "Cl2", "which_is": "Cl, bonded to 3 Mo of the surface", "atoms_like_it_with_itself": 2, "bond_lengths_ang": {"surface Mo": [2.5, 2.57, 2.61]}, "height_over_the_clean_face's_outermost_heavy_atom_ang": 2.0, "binding_energy_eV": {"r²SCAN": 199.28, "RPBE": 199.32, "PBEsol": 199.36}, "shifts": [{"from": "free HCl's Cl bonded to H", "eV": {"r²SCAN": -3.47, "RPBE": -3.62, "PBEsol": -3.29}, "initial-state_part_in_r²SCAN_eV": 0.86, "final-state_part_in_r²SCAN_eV": -4.33}], "in_r²SCAN": {"bader_charge_without_and_with_the_hole_e": [-0.65, -0.11], "species'_gain_of_bader_electrons_with_the_hole": 0.54, "range_of_the_like_atoms'_initial-state_shifts_from_this_one_eV": [0.0, 0.13], "correction_for_the_hole's_images_already_included_eV": 0.0}}, {"line": "Cl 2p3/2", "atom": "Cl3", "which_is": "Cl in Cl3W, bonded to W, and to 3 Mo of the surface", "atoms_like_it_with_itself": 1, "bond_lengths_ang": {"W": [2.51], "surface Mo": [2.71, 2.71, 2.75]}, "height_over_the_clean_face's_outermost_heavy_atom_ang": 2.2, "binding_energy_eV": {"r²SCAN": 199.72, "RPBE": 199.73, "PBEsol": 199.77}, "shifts": [{"from": "free HCl's Cl bonded to H", "eV": {"r²SCAN": -3.04, "RPBE": -3.21, "PBEsol": -2.88}, "initial-state_part_in_r²SCAN_eV": 1.35, "final-state_part_in_r²SCAN_eV": -4.39}], "in_r²SCAN": {"bader_charge_without_and_with_the_hole_e": [-0.66, -0.13], "species'_gain_of_bader_electrons_with_the_hole": 0.65, "correction_for_the_hole's_images_already_included_eV": 0.0}}, {"line": "Cl 2p3/2", "atom": "Cl4", "which_is": "Cl in Cl3W, bonded to W, and to 2 Mo of the surface", "atoms_like_it_with_itself": 1, "bond_lengths_ang": {"W": [2.68], "surface Mo": [2.6, 2.68]}, "height_over_the_clean_face's_outermost_heavy_atom_ang": 2.3, "binding_energy_eV": {"r²SCAN": 198.89, "RPBE": 198.9, "PBEsol": 198.94}, "shifts": [{"from": "free HCl's Cl bonded to H", "eV": {"r²SCAN": -3.87, "RPBE": -4.04, "PBEsol": -3.71}, "initial-state_part_in_r²SCAN_eV": 0.53, "final-state_part_in_r²SCAN_eV": -4.4}], "in_r²SCAN": {"bader_charge_without_and_with_the_hole_e": [-0.63, -0.09], "species'_gain_of_bader_electrons_with_the_hole": 0.68, "correction_for_the_hole's_images_already_included_eV": -0.01}}, {"line": "Cl 2p3/2", "atom": "Cl5", "which_is": "Cl in Cl3W, bonded to W, and to 2 Mo of the surface", "atoms_like_it_with_itself": 1, "bond_lengths_ang": {"W": [2.44], "surface Mo": [2.6, 2.65]}, "height_over_the_clean_face's_outermost_heavy_atom_ang": 2.3, "binding_energy_eV": {"r²SCAN": 199.68, "RPBE": 199.72, "PBEsol": 199.75}, "shifts": [{"from": "free HCl's Cl bonded to H", "eV": {"r²SCAN": -3.07, "RPBE": -3.23, "PBEsol": -2.9}, "initial-state_part_in_r²SCAN_eV": 1.25, "final-state_part_in_r²SCAN_eV": -4.32}], "in_r²SCAN": {"bader_charge_without_and_with_the_hole_e": [-0.65, -0.12], "species'_gain_of_bader_electrons_with_the_hole": 0.68, "correction_for_the_hole's_images_already_included_eV": 0.0}}, {"line": "Mo 3d5/2", "atom": "Mo6", "which_is": "surface Mo bonded to 10 Mo, and to W and Cl of the species", "atoms_like_it_with_itself": 3, "bond_lengths_ang": {"Mo": "2.67 to 3.20", "species W": [2.5], "species Cl": [2.75]}, "height_over_the_clean_face's_outermost_heavy_atom_ang": 0.0, "binding_energy_eV": {"r²SCAN": 227.65, "RPBE": 227.63, "PBEsol": 227.64}, "shifts": [{"from": "the substrate's own line", "eV": {"r²SCAN": -0.25, "RPBE": -0.26, "PBEsol": -0.26}, "initial-state_part_in_r²SCAN_eV": -0.19, "final-state_part_in_r²SCAN_eV": -0.06}], "in_r²SCAN": {"bader_charge_without_and_with_the_hole_e": [0.17, -0.3], "range_of_the_like_atoms'_initial-state_shifts_from_this_one_eV": [-0.03, 0.19], "correction_for_the_hole's_images_already_included_eV": 0.0}}, {"line": "Mo 3d5/2", "atom": "Mo7", "which_is": "surface Mo bonded to 10 Mo, and to 2 Cl of the species", "atoms_like_it_with_itself": 1, "bond_lengths_ang": {"Mo": "2.65 to 3.22", "species Cl": [2.6, 2.68]}, "height_over_the_clean_face's_outermost_heavy_atom_ang": 0.2, "binding_energy_eV": {"r²SCAN": 227.91, "RPBE": 227.9, "PBEsol": 227.91}, "shifts": [{"from": "the substrate's own line", "eV": {"r²SCAN": 0.01, "RPBE": 0.0, "PBEsol": 0.02}, "initial-state_part_in_r²SCAN_eV": 0.14, "final-state_part_in_r²SCAN_eV": -0.13}], "in_r²SCAN": {"bader_charge_without_and_with_the_hole_e": [0.25, -0.18], "correction_for_the_hole's_images_already_included_eV": 0.0}}, {"line": "Mo 3d5/2", "atom": "Mo8", "which_is": "surface Mo bonded to 10 Mo, and to Cl of the species", "atoms_like_it_with_itself": 8, "bond_lengths_ang": {"Mo": "2.64 to 3.15", "species Cl": [2.57]}, "height_over_the_clean_face's_outermost_heavy_atom_ang": 0.0, "binding_energy_eV": {"r²SCAN": 227.72, "RPBE": 227.7, "PBEsol": 227.71}, "shifts": [{"from": "the substrate's own line", "eV": {"r²SCAN": -0.17, "RPBE": -0.19, "PBEsol": -0.18}, "initial-state_part_in_r²SCAN_eV": -0.02, "final-state_part_in_r²SCAN_eV": -0.15}], "in_r²SCAN": {"bader_charge_without_and_with_the_hole_e": [0.13, -0.3], "range_of_the_like_atoms'_initial-state_shifts_from_this_one_eV": [-0.05, 0.11], "correction_for_the_hole's_images_already_included_eV": 0.0}}], "agreement_of_the_functionals": {"shifts_whose_sign_they_agree_on": 7, "shifts_whose_sign_they_disagree_on": 0, "other_shifts_within_0.1_eV_of_zero_in_one_or_more": 1, "their_mean_span": "0.28 eV, or 9% of the shifts' mean size"}, "clean_face's_top_atoms'_binding_energies_in_r²SCAN_eV": ["Mo bonded to 10 Mo, 0.0 Å deep: 227.71", "Mo bonded to 14 Mo, 2.1 Å deep: 228.03"], "structure": {"about": "In Å, with z along the outward normal. The atoms with lines are numbered, and the rest of the species and the slab's nearest atoms follow.", "cell_ang": [[10.891, 0.0, 0.0], [-3.63, 10.268, 0.0], [0.0, 0.0, 19.0]], "atoms": ["W1 0.00 0.00 0.00", "Cl2 7.29 -3.66 0.08", "Cl3 -0.98 2.30 0.27", "Cl4 2.44 1.02 0.44", "Cl5 0.79 -2.27 0.38", "Mo6 -1.52 0.66 -1.87", "Mo7 3.99 0.69 -1.72", "Mo8 5.77 -4.41 -1.86", "Cl 5.48 -0.41 0.10", "Mo 1.35 0.71 -1.90", "Mo 8.60 -4.51 -1.87", "Mo 6.67 0.65 -1.88", "Mo 4.80 -1.88 -1.86", "Mo -0.59 -1.85 -1.79", "Mo 7.67 -1.93 -1.84", "Mo 6.71 -3.18 -4.00", "Mo 3.12 -4.47 -1.91", "Mo 2.21 -1.99 -1.85", "Mo -2.36 -0.62 -4.05", "Mo 4.90 -5.74 -4.04", "Mo 3.11 3.23 -1.95", "Mo -2.39 3.24 -1.84", "Mo 0.35 3.26 -1.89", "Mo -0.51 1.96 -4.04", "Mo 3.10 -0.60 -4.00", "Mo 4.93 1.94 -4.03", "Mo -3.25 1.97 -4.05", "Mo 3.98 -3.20 -4.06", "Mo 7.62 -5.74 -4.00", "Mo 0.35 -0.62 -4.03", "Mo 5.82 3.22 -1.90", "Mo 5.81 -0.60 -4.01", "Mo 2.23 1.97 -4.06"]}, "run_times": ["the ground state of a slab in VASP, in PBEsol and then RPBE and then r²SCAN (70 atoms): 1,959 s on 16 vCPUs (AMD EPYC).", "a core hole of a slab in VASP, in PBEsol and then RPBE and then r²SCAN, 8 runs (70 atoms): 2,133 to 4,333 s each on 16 vCPUs (AMD EPYC, Intel Xeon)."]}